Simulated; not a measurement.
{"formula": "MgIn2Sn", "space_group": "Cmmm", "property": "relaxed structure and formation energy", "method": {"name": "r²SCAN", "program": "dft", "known_error": "On alloys and other crystals with few anions or none in our tests, it missed measured formation enthalpies by 0.05 eV per atom and volumes by 1.5% on average. Its competing phases and elements may have used any of our builds. Put on one zero, their energies agreed within 0.13 meV per atom in nine of ten, but about one magnetic run in fifty ended in another state."}, "notes": ["A learned potential took the relaxation's first steps, and DFT finished it. No distortion of lower symmetry was looked for, except any that an order of spins or orbitals brings, so the crystal may be unstable against one.", "The values with spin–orbit coupling rest on a further run, with no atom moved. All the others leave it out.", "The hull is built from a list of measured and predicted phases of these elements, in the same method. Most of those were relaxed by a learned potential and then loosely by DFT, which in a few left the potential's cell as it was.", "The states at the Fermi level are averaged over about 0.1 eV.", "The formation energy is relative to hcp Mg, tetragonal In and grey Sn.", "r²SCAN puts grey tin, the reference for Sn, about 0.1 eV per atom too far below white tin, the metal (against the real difference in Mehl et al., arXiv:2010.07168). So a metal's formation energy can be about 0.1 eV too high for each Sn atom, as our fit to measured intermetallics also finds, with a wide scatter. That changes its energy above the hull only where elemental Sn is a competing phase."], "values": {"formation_energy_eV_per_atom": -0.008, "energy_above_hull_meV_per_atom": 99, "cohesive_energy_eV_per_atom": 2.45, "band_gap_eV": 0.0, "states_at_fermi_level_per_eV_per_atom": 0.39, "unenhanced_sommerfeld_coefficient_mJ_per_K2_per_mol_of_atoms": 0.93, "density_g_per_cm3": 6.21, "volume_Å3_per_atom": 24.9, "magnetic_order": "none", "formation_energy_with_spin_orbit_eV_per_atom": -0.008, "band_gap_with_spin_orbit_eV": 0.0, "states_at_fermi_level_with_spin_orbit_per_eV_per_atom": 0.39, "dimensions_of_bonding": 3, "is_polar": false, "nearest_neighbours_Å": {"In–In": 3.16, "Mg–Sn": 3.16}, "neighbours": {"Mg": "2 Sn at 3.16 Å, 8 In at 3.28 Å and 2 Mg at 3.40 Å", "In": "4 In (2 at 3.16 and 2 at 3.40 Å), 4 Mg at 3.28 Å and 4 Sn at 3.28 Å [cuboctahedron]", "Sn": "2 Mg at 3.16 Å, 8 In at 3.28 Å and 2 Sn at 3.40 Å [cuboctahedron]"}, "lowest_mixture_of_other_formulas": [{"formula": "In", "space_group": "Cmce", "share_of_atoms": 0.5, "formation_energy_eV_per_atom": -0.019, "lies_below_the_elements_reference": true, "structure_is_by_analogy": true}, {"formula": "Mg2Sn", "space_group": "Fm-3m", "share_of_atoms": 0.375, "formation_energy_eV_per_atom": -0.26, "structure_is_from": "the Materials Project"}, {"formula": "Sn", "share_of_atoms": 0.125}], "energy_above_that_mixture_meV_per_atom": 99}, "structure": {"cell": {"a": 6.328, "b": 9.257, "c": 3.401}, "sites": [["Mg", "2a", 0, 0, 0], ["In", "4f", 0.25, 0.25, 0.5], ["Sn", "2b", 0.5, 0, 0]], "relaxed_in": "r²SCAN", "before_relaxation": {"source": "a calculated one from the Alexandria database", "space_group": "Cmmm", "cell": {"a": 6.472, "b": 9.281, "c": 3.392}, "sites": [["Mg", "2a", 0, 0, 0], ["In", "4f", 0.25, 0.25, 0.5], ["Sn", "2b", 0.5, 0, 0]]}}, "notes_on_the_results": {"notes": ["Another structure of this formula, one from Alexandria in space group P4mm, lies 8 meV per atom below the crystal. That structure has a formation energy of −0.016 eV per atom and 25.0 Å³ per atom, and is listed with 4 atoms in its primitive cell. On its own mesh of k-points, that structure's gap is zero in r²SCAN.", "No lower state came from starting with parallel or opposed spins."]}, "run_times": {"relaxation_and_ground_state": ["The learned potential PET-MAD, first guess at the structure, which DFT may not use (4 atoms): 11 s on 4 vCPUs (Intel Xeon).", "r²SCAN single point, 9 runs: from 4 s (4 atoms, 360 k-points, light settings) to 17 s (4 atoms, 336 k-points, spin-polarised, light settings) on 4 vCPUs (Intel Xeon), summing to 1.7 min.", "r²SCAN single point (8 atoms, 224 k-points, spin-polarised, light settings): 7 s on 16 vCPUs (Intel Xeon).", "r²SCAN relaxation (4 atoms, 384 k-points, 5 steps): 11 s on 4 vCPUs (Intel Xeon).", "r²SCAN relaxation (4 atoms, 2,304 k-points, 7 steps): 17 s on 16 vCPUs (Intel Xeon).", "r²SCAN single point with band energies (4 atoms, 480 k-points, bands at 359 k-points): 17 s on 4 vCPUs (Intel Xeon).", "r²SCAN single point with density of states (4 atoms, 1,458 k-points): 30 s on 4 vCPUs (Intel Xeon).", "r²SCAN+SOC single point with density of states (4 atoms, 1,458 k-points): 19 s on 16 vCPUs (Intel Xeon).", "Together these used 23 vCPU-minutes."]}}